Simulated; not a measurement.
{"formula": "YSc3O6", "space_group": "P2_1/m", "property": "point defect", "of": {"defect": "Co on Sc's site", "site": ["Sc", "2e", 0.1676, 0.25, 0.5907]}, "method": {"name": "HSE06 supercell at one k-point, with the atoms held where r²SCAN left them after a search in PBEsol, and corrected for its size", "program": "VASP 6.6.1, with our DFT code for the band gap and the permittivities, and pydefect 0.10.1 for the correction", "known_error": "Twelve levels of V to Ni in five semiconductors, none an oxide or halide, lay 0.2 eV too near the valence band on average and up to 0.75."}, "notes": ["VASP then ran HSE06 on six of the defect's structures and on the perfect cell, with the atoms held. Those are the states that were stable in r²SCAN or might become so, and the hybrid hasn't tested any other charge. The valence-band top is the perfect cell's highest level, moved by r²SCAN's step from its k-point to the true top, and the gap of 4.3 eV is HSE06's by our DFT code.", "An electron that might trap itself beside it wasn't sought.", "The remaining notes are on the crystal's structure and ground state.", "The gap in r²SCAN is typically 20 to 30% too narrow, by our tests."], "caution": "Some of these results are doubtful; see the notes after them.", "values": {"stable_charges": null, "transition_levels": null}, "structure": {"cell": {"a": 8.65, "b": 3.183, "c": 8.791, "beta": 108.04}, "sites": [["Y", "2e", 0.0567, 0.25, 0.1948], ["Sc", "2e", 0.1676, 0.25, 0.5907], ["Sc", "2e", 0.4519, 0.25, 0.3308], ["Sc", "2e", 0.677, 0.25, 0.0091], ["O", "2e", 0.1179, 0.25, 0.9559], ["O", "2e", 0.3975, 0.25, 0.5584], ["O", "2e", 0.465, 0.25, 0.102], ["O", "2e", 0.7219, 0.25, 0.7703], ["O", "2e", 0.7949, 0.25, 0.2573], ["O", "2e", 0.9243, 0.25, 0.5924]], "relaxed_in": "r²SCAN", "starting_structure": "a calculated one from the Alexandria database"}, "ground_state": {"method": "r²SCAN", "program": "our DFT code", "energy_above_hull_meV_per_atom": 42, "magnetic_order": "none"}, "notes_on_the_results": {"notes": ["Charges from +4 to −2 were calculated, in a supercell of 80 atoms whose images lie 10.2 Å apart. There, at one mean-value k-point, away from Γ, VASP relaxed 34 defect structures with PBEsol, and then, with r²SCAN, the best at each charge that the defect held. A relaxation stops, often at its first step in the second functional, once it is predicted to gain under 4 meV more in the first or 8 meV in the second, and that gain is counted. One that runs out of steps may have up to 50 meV left. The size correction (after Kumagai and Oba) uses a static permittivity of 18 to 22 by axis. Of three sites it is on the one that is lowest at a charge of 0, by 0.14 and 0.60 eV in PBEsol. Its other charges were started only there, and on another site its levels may differ.", "Its levels in HSE06 aren't settled, since not every run finished soundly.", "Counting from the valence-band top, the study from r²SCAN's energies, in the same gap, has (+2/+1) at 0.40 eV; (+1/0) at 1.14 eV; (0/−1) at 2.07 eV; (−1/−2) at 4.23 eV.", "These further numbers aren't settled. By HSE06's own states, at +4, +1, 0, −1 and −2, (+1/0) lies 0.69 eV above the valence-band top, and (0/−1) lies 1.40 eV above the valence-band top."]}, "run_times": {"this_property": ["Our DFT code, r²SCAN single point (20 atoms, 48 k-points): 11 s on 4 vCPUs (Intel Xeon 6975P-C).", "Our DFT code, HSE06 single point (20 atoms, 30 k-points): 38 s on 16 vCPUs (Intel Xeon).", "Our DFT code, r²SCAN single point with band energies (20 atoms, 84 k-points, bands at 4 k-points): 5 s on 16 vCPUs (AMD EPYC).", "Our DFT code, r²SCAN DFPT Γ-point phonons, permittivity and Born charges with their ground state (20 atoms, 48 k-points, further k-points of its own for the field's response): 5 s on one H100 GPU.", "pydefect, finite-size charge corrections, 41 runs: 2 to 3 s each on 4 vCPUs, summing to 91 s.", "Its runs, timed or not, include those on the perfect crystal, and the semilocal search for the defect's structures."]}}